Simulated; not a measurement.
{"formula": "CaYPtAu", "space_group": "Amm2", "property": "orbital make-up of the electronic states", "method": {"name": "r²SCAN, with Löwdin's projections of the states", "program": "our DFT code", "known_error": "In our tests on 61 crystals, our DFT code and VASP agreed within 0.05 eV on a centre and 1 point on a share nine times in ten, but another choice of orbitals often changes a share by 10 to 60% of itself, and typically moves a centre by 0.1 eV, or by 0.3 for an early metal's d and 0.7 for a metal's p."}, "notes": ["Our DFT code projects the states on free atoms' orbitals, made orthogonal by Löwdin's method, and our own script averages over energy, so counts and shares are approximate.", "A shell's centre is the mean energy of the middle 80% of its filled states, over all its element's atoms, and its marks are the means around their 10% and 90% points. Its count includes its share of the bonds, so a formally empty shell has one too.", "Energies are from the Fermi level, and states are counted down to −12 eV, or −17 for Y 4d. A shell may have gaps between its marks, so its centre is a mean and needn't be a level. Weight in a distant band can pull a mark far out, and the centre too.", "Densities of states are of both spins, and are converged to about 5%, except beside narrow peaks and in dips. Those at the Fermi level are averaged over about 0.1 eV, so beside a steep edge they take in its tail.", "The rest of the states lies in shells that aren't named, such as most elements' outer s, or in no orbital, as between the atoms. Most metals' empty p shells aren't projected on, so their neighbours' counts and shares take in part of that weight.", "The empty d shell of Ca is projected on for the shares, and not for the counts.", "The d shells of Ca and Y are wide enough to take in part of the neighbours' states, so their weight in the filled states and at the Fermi level can be too high.", "These states are calculated without spin–orbit coupling, which would split Au 5d and Pt 5d."], "values": {"filled_shells": {"Y 4d": {"electrons_per_atom": 2.0, "centre_eV": -2.58, "lower_mark_eV": -5.4, "upper_mark_eV": -0.2}, "Pt 5d": {"electrons_per_atom": 9.2, "centre_eV": -3.1, "lower_mark_eV": -4.6, "upper_mark_eV": -2.3}, "Au 5d": {"electrons_per_atom": 9.7, "centre_eV": -5.12, "lower_mark_eV": -5.6, "upper_mark_eV": -3.7}}, "states_at_the_fermi_level_per_eV_per_atom": 0.65, "mean_states_per_eV_per_atom_in_ranges_from_the_fermi_level": {"−1.5 to 0 eV": 0.32, "−0.3 to 0 eV": 0.58, "0 to 0.3 eV": 0.61, "0 to 1.5 eV": 0.67}, "shares_at_the_fermi_level_percent": {"Y 4d": 40, "Ca 3d": 17, "Pt 5d": 6, "Au 5d": 2, "the rest": 35}, "states_at_the_fermi_level_per_eV_per_atom_of_its_element": {"Ca 3d": 0.44, "Y 4d": 1.04, "Pt 5d": 0.14, "Au 5d": 0.053}}, "structure": {"cell": {"a": 4.403, "b": 3.864, "c": 10.956}, "sites": [["Ca", "2a", 0, 0, 0], ["Y", "2b", 0.5, 0, 0.2798], ["Pt", "2a", 0, 0, 0.7299], ["Au", "2b", 0.5, 0, 0.5603]], "relaxed_in": "r²SCAN", "starting_structure": "a calculated one from the Alexandria database"}, "ground_state": {"method": "r²SCAN", "program": "our DFT code", "energy_above_hull_meV_per_atom": 71, "magnetic_order": "none"}, "notes_on_the_results": {"notes": ["Within 1.5 eV of the Fermi level the density of states, per eV and atom and averaged over about 0.1 eV, is highest (0.87) at +1.05 eV. Within 1.5 eV of the Fermi level it is lowest (0.081) at the lower end of that range."]}, "run_times": {"this_property": ["Our DFT code, r²SCAN single point with density of states, 2 runs (4 atoms, 800 k-points, 4,860-point k-mesh for the density of states): 19 to 36 s each on 16 vCPUs.", "Of these, the runs added for the analysis of the shells (methods run: r²SCAN) used 9.6 vCPU-minutes.", "Of these, the runs added for the analysis of the Fermi level (methods run: r²SCAN) used 5.1 vCPU-minutes.", "A calculation may also rest on runs that weren't added for it."]}}